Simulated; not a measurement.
{"series": "Rh adatoms on faces of W", "what_changes": "the face", "about": "These values are gathered from the members' own records, and the series may have further members that aren't given here. A pair of members is compared in the methods that have both. The methods disagree on it if two put it in opposite orders, each by more than any stated margin, and it's otherwise too close to tell if one is within that margin. Signs are counted likewise. A percentage is null where the mean size is within the margin. Agreement between methods doesn't show that they're right.", "quantities": [{"quantity": "barrier for hopping, in the easiest direction, in eV", "methods_and_checks": ["Plane-wave PAW in the DFT code. Sites and paths were searched on a learned potential that was corrected to each member's first method, and were converged in every semilocal one, while any hybrid's values are single points. A barrier for hopping is the highest saddle on the lowest route that was found from the adatom's lowest site to a copy of it, less that site's energy. On flat faces, mostly of metals, r²SCAN+rVV10's barriers have a median error of 26% against 87 measurements, which misses our mark of 20%."], "members": [{"member": "W(100)", "note": "Its own record lists a doubt.", "r²SCAN+rVV10": 1.007, "PBEsol": 1.15, "RPBE": 0.842}, {"member": "W(110)", "r²SCAN+rVV10": 0.767, "PBEsol": 0.759, "RPBE": 0.691}, {"member": "W(211)", "note": "Its own record lists a doubt.", "PBEsol": 0.525, "r²SCAN+rVV10": 0.54, "RPBE": 0.46}], "agreement": {"margin": 0.02, "all methods": {"on_each_member's_sign": {"agree": 3, "disagree": 0}, "on_each_pair's_order": {"agree": 3, "disagree": 0}}, "PBEsol against r²SCAN+rVV10": {"on_each_member's_sign": {"agree": 3, "disagree": 0}, "on_each_pair's_order": {"agree": 3, "disagree": 0}, "mean_difference": 0.04, "mean_absolute_difference_as_percent_of_the_mean_size": 7.2, "mean_absolute_difference_in_changes_between_members_as_percent_of_their_mean_size": 33.8}, "RPBE against r²SCAN+rVV10": {"on_each_member's_sign": {"agree": 3, "disagree": 0}, "on_each_pair's_order": {"agree": 3, "disagree": 0}, "mean_difference": -0.107, "mean_absolute_difference_as_percent_of_the_mean_size": 13.9, "mean_absolute_difference_in_changes_between_members_as_percent_of_their_mean_size": 19.1}}}, {"quantity": "barrier for hopping, in any other direction, in eV", "methods_and_checks": ["Plane-wave PAW in the DFT code. Sites and paths were searched on a learned potential that was corrected to each member's first method, and were converged in every semilocal one, while any hybrid's values are single points. A barrier for hopping is the highest saddle on the lowest route that was found from the adatom's lowest site to a copy of it, less that site's energy. On flat faces, mostly of metals, r²SCAN+rVV10's barriers have a median error of 26% against 87 measurements, which misses our mark of 20%."], "members": [{"member": "W(100)", "note": "Its own record lists a doubt.", "r²SCAN+rVV10": 1.16, "PBEsol": 1.289, "RPBE": 0.949}, {"member": "W(211)", "note": "Its own record lists a doubt.", "PBEsol": 1.591, "r²SCAN+rVV10": 1.515, "RPBE": 1.249}], "agreement": {"margin": 0.02, "all methods": {"on_each_member's_sign": {"agree": 2, "disagree": 0}, "on_each_pair's_order": {"agree": 1, "disagree": 0}}, "PBEsol against r²SCAN+rVV10": {"on_each_member's_sign": {"agree": 2, "disagree": 0}, "on_each_pair's_order": {"agree": 1, "disagree": 0}, "mean_difference": 0.103, "mean_absolute_difference_as_percent_of_the_mean_size": 7.7, "mean_absolute_difference_in_changes_between_members_as_percent_of_their_mean_size": 14.9}, "RPBE against r²SCAN+rVV10": {"on_each_member's_sign": {"agree": 2, "disagree": 0}, "on_each_pair's_order": {"agree": 1, "disagree": 0}, "mean_difference": -0.238, "mean_absolute_difference_as_percent_of_the_mean_size": 17.8, "mean_absolute_difference_in_changes_between_members_as_percent_of_their_mean_size": 15.5}}}, {"quantity": "barrier for exchange with a surface atom, in eV", "methods_and_checks": ["Plane-wave PAW in the DFT code. Sites and paths were searched on a learned potential that was corrected to each member's first method, and were converged in every semilocal one, while any hybrid's values are single points. In an exchange the adatom takes a surface atom's place, and that atom becomes the adatom. On flat faces, mostly of metals, r²SCAN+rVV10's barriers have a median error of 26% against 87 measurements, which misses our mark of 20%."], "members": [{"member": "W(100)", "note": "Its own record lists a doubt.", "r²SCAN+rVV10": 1.519, "PBEsol": 1.42, "RPBE": 1.425}, {"member": "W(211)", "note": "Its own record lists a doubt.", "PBEsol": 1.937, "r²SCAN+rVV10": 2.036, "RPBE": 1.861}], "agreement": {"margin": 0.02, "all methods": {"on_each_member's_sign": {"agree": 2, "disagree": 0}, "on_each_pair's_order": {"agree": 1, "disagree": 0}}, "PBEsol against r²SCAN+rVV10": {"on_each_member's_sign": {"agree": 2, "disagree": 0}, "on_each_pair's_order": {"agree": 1, "disagree": 0}, "mean_difference": -0.099, "mean_absolute_difference_as_percent_of_the_mean_size": 5.6, "mean_absolute_difference_in_changes_between_members_as_percent_of_their_mean_size": 0.0}, "RPBE against r²SCAN+rVV10": {"on_each_member's_sign": {"agree": 2, "disagree": 0}, "on_each_pair's_order": {"agree": 1, "disagree": 0}, "mean_difference": -0.134, "mean_absolute_difference_as_percent_of_the_mean_size": 7.6, "mean_absolute_difference_in_changes_between_members_as_percent_of_their_mean_size": 15.7}}}, {"quantity": "adsorption energy, in eV", "methods_and_checks": ["Plane-wave PAW in the DFT code. Sites and paths were searched on a learned potential that was corrected to each member's first method, and were converged in every semilocal one, while any hybrid's values are single points. An adsorption energy is from the clean slab and the free atom, and is negative where the atom binds. Against 26 measured adsorption energies of metal atoms, nearly all on metals, r²SCAN+rVV10's median error is 26% (0.53 eV; always guessing the measured median gives 15%), and it binds too strongly in 21. That misses our mark of 10%."], "members": [{"member": "W(100)", "note": "Its own record lists a doubt.", "r²SCAN+rVV10": -6.53, "PBEsol": -7.419, "RPBE": -5.879}, {"member": "W(110)", "r²SCAN+rVV10": -6.41, "PBEsol": -7.173, "RPBE": -5.835}, {"member": "W(211)", "note": "Its own record lists a doubt.", "PBEsol": -7.305, "r²SCAN+rVV10": -6.454, "RPBE": -5.818}], "agreement": {"margin": 0.02, "all methods": {"on_each_member's_sign": {"agree": 3, "disagree": 0}, "on_each_pair's_order": {"agree": 2, "disagree": 0, "too_close_to_tell": 1}}, "PBEsol against r²SCAN+rVV10": {"on_each_member's_sign": {"agree": 3, "disagree": 0}, "on_each_pair's_order": {"agree": 3, "disagree": 0}, "mean_difference": -0.834, "mean_absolute_difference_as_percent_of_the_mean_size": 12.9, "mean_absolute_difference_in_changes_between_members_as_percent_of_their_mean_size": 105.0}, "RPBE against r²SCAN+rVV10": {"on_each_member's_sign": {"agree": 3, "disagree": 0}, "on_each_pair's_order": {"agree": 2, "disagree": 0, "too_close_to_tell": 1}, "mean_difference": 0.621, "mean_absolute_difference_as_percent_of_the_mean_size": 9.6, "mean_absolute_difference_in_changes_between_members_as_percent_of_their_mean_size": 63.3}}}]}